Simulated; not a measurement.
{"property": "adsorption energy", "adsorbate": "F", "adsorbate_name": "fluorine atom", "adsorbate_formula": "F", "surface": "bare anatase TiO₂(001)", "series": ["Adsorption of single atoms on bare anatase TiO₂(001), changing the element", "Adsorption of the radicals CH3, NH2, OH and F on bare anatase TiO₂(001), changing the element", "Adsorption of F on bare TiO₂ and SrTiO₃, changing the form and face", "Adsorption of F on anatase TiO₂(001), changing how the surface is ended"], "definition": "The energy of the slab with one adsorbate, less those of the relaxed clean slab and the free adsorbate, so that a negative one means binding. It has no zero-point, thermal or spin–orbit term.", "method": "Plane-wave PAW DFT, with a dipole correction and Gaussian smearing of 0.01 eV, extrapolated to none. r²SCAN+rVV10 relaxed the slabs at a cutoff of 570 eV with a shifted 2×2 mesh. rev-vdW-DF2, RPBE-D3, HSE06-D3 and ωB97M-V are self-consistent single points on those structures, at 510 eV (570 for ωB97M-V). D3 is the dftd3 library's, with zero damping for RPBE and Becke–Johnson damping for HSE06. The free adsorbate is in a box, at Γ. The DFT code's cutoffs are the middle of a smooth edge, and its single points have its search for lower electronic states. Its runs with the adsorbate are spin-polarised, with the total moment held.", "slab": "The slab was cut from the bulk crystal, with 4 trilayers, of which the lowest 2 are held. Its back is bare and relaxed. Its cell has 72 O and 36 Ti, and one adsorbate on one side, which is 0.78 per nm².", "search": "The learned potential PET-MAD with D3 proposed poses from 64 starts and 8 further moves. DFT took a few steps in 2 trials, and went on to relax 1. The search didn't look for reactions with the surface or for sites beneath it, which may lie lower. Starts were put in contact, so a barrier may lie between the gas and a structure here.", "known_errors": "Against 25 measured energies of small molecules on bare MgO, TiO₂ and ZnO, r²SCAN+rVV10 passed our check. It missed them by 0.12 eV on average (20% of their mean), always binding too strongly, and changes between like cases by 0.08 eV (23%). The other methods' errors in the energies were 9% in rev-vdW-DF2, 17% in RPBE-D3, 24% in HSE06-D3 and 19% in ωB97M-V. None of those adsorbates had F, so this case counts as unchecked. In 76 adsorptions of molecules on silicon and, less often, its oxide and nitride, mostly weak ones, the mean differences from our values corrected to CCSD(T) were 8% (0.05 eV) for r²SCAN+rVV10, 10% for rev-vdW-DF2, 12% for ωB97M-V, 15% for RPBE-D3 and 17% for HSE06-D3. In 70 random cases, two searches that were at least as thorough as this one differed by over 0.05 eV in five (by up to 1.2 eV, or about 50%), and in a sixth only one of them found a minimum with the molecule whole. So a lower structure is missed in a few per cent or more. In 25 cases, 1.3 to 2 times the area moved the energy by 0.02 eV on average (1%), and 0.19 at most. In 27 cases on nine crystalline faces, a slab half as thick again moved it by 0.01 eV on average (1%) and 0.08 at most, but on rutile TiO₂(110) the thickness moved it by up to 0.3 eV (12%).", "notes": ["This slab is the plain cut, which leaves out any reconstruction of the real clean face. An adsorbate can open its strained Ti–O–Ti bridges.", "The energies here count from a higher, metastable form."], "adsorption_energy_eV": {"r²SCAN+rVV10": -3.12, "rev-vdW-DF2": -3.05, "RPBE-D3": -2.84, "HSE06-D3": -3.02, "ωB97M-V": -2.91}, "the_same_from_half_of_F2_eV": {"r²SCAN+rVV10": -2.26, "rev-vdW-DF2": -1.87, "RPBE-D3": -1.86, "HSE06-D3": -2.25, "ωB97M-V": -2.09}, "in_r²SCAN+rVV10": {"geometry": {"about": "A bond here is a distance within 0.4 Å of the sum of two covalent radii, or 0.3 Å with H.", "binding": "It is bonded to 1 Ti of the surface. Within the slab 1 Ti–O bond opened.", "bonds_to_the_surface": {"adsorbate F to surface Ti (which had bonds to 5 O)": {"ang": [1.78], "bond_index_ICOBI": [0.86]}}, "height_of_its_lowest_F_over_the_outermost_O_ang": 0.72, "largest_move_in_the_slab_but_for_H_ang": {"O": 1.86}, "shortest_distance_to_its_periodic_images_ang": 11.33}, "parts_of_the_energy_eV": {"straining_the_slab": 2.06, "joining_the_two_in_those_shapes": -5.18}, "rVV10's_term_within_the_whole_eV": -0.02, "bader_charges_e": {"net_on_the_adsorbate's_atoms": -0.63, "at_its_closest_bonds_before_and_after": {"surface Ti (which had bonds to 5 O)": [2.29, 2.34]}}, "shift_of_the_vacuum_level_on_adsorption_eV": 0.54, "moments_muB": {"free_adsorbate": 1.0, "clean_slab": 0.0, "slab_with_the_adsorbate": 1.0, "of_which_on_the_adsorbate_by_hirshfeld": 0.02, "largest_on_an_atom_of_the_slab": {"O": 0.9}}, "vibrations": {"about": "Harmonic and unscaled. The slab is fixed but for atoms bonded to the adsorbate (unless 6.5 or more times as heavy as their partner), so some modes are partly the slab's. The zero-point change is with all of it fixed. The adsorbed list has only modes with over 12% of their kinetic energy on the adsorbate. Modes against the surface are rough, and those under 100 cm⁻¹ aren't listed.", "adsorbed_per_cm": [701], "change_of_zero_point_energy_on_adsorption_eV": 0.06}, "structure": {"about": "In Å, from the slab's nearest atom, with z along the outward normal.", "cell_ang": [[11.325, 0.0, 0.0], [0.0, 11.325, 0.0], [0.0, 0.0, 25.0]], "adsorbate": ["F 0.00 1.17 1.33"], "nearest_atoms_of_the_slab": ["Ti 0.00 0.00 0.00", "O 0.00 3.74 1.70", "O 1.85 0.34 -0.44", "O -1.85 0.34 -0.44", "O 0.00 -1.69 0.58", "O 0.00 0.12 -2.00", "Ti 0.00 4.54 0.06", "O 1.86 4.21 -0.42", "O -1.86 4.21 -0.42", "O 3.75 2.28 0.43"]}}, "orbital_levels_from_the_vacuum_eV": {"about": "A thin slab's edges differ from a thick crystal's, and may be those of either face. An empty level within 1.2 eV of the vacuum is left out.", "r²SCAN+rVV10": {"clean_slab_over_the_whole_zone": {"highest_filled": -6.82, "lowest_empty": -4.43}, "free_adsorbate": {"highest_filled": -10.74, "lowest_empty": -8.07}, "clean_slab_on_the_mesh": {"highest_filled": -6.86, "lowest_empty": -4.22}, "with_the_adsorbate_on_the_mesh": {"highest_filled": -7.41, "lowest_empty": -6.06, "shares_of_those_on_the_adsorbate": [0.0, 0.03]}}, "HSE06": {"clean_slab_over_the_whole_zone": {"highest_filled": -7.5, "lowest_empty": -3.97}, "free_adsorbate": {"highest_filled": -12.13, "lowest_empty": -7.11}, "clean_slab_on_the_mesh": {"highest_filled": -7.55, "lowest_empty": -3.75}, "with_the_adsorbate_on_the_mesh": {"highest_filled": -8.12, "lowest_empty": -5.41, "shares_of_those_on_the_adsorbate": [0.0, 0.03]}}}, "runs_below": "They are those on the slab with its adsorbate, and any that ran out of memory. The references' had like inputs, and are left out with their warnings. The first steps were stopped after six on purpose, which the DFT code can call a failure.", "run_times": ["search for poses with the learned potential PET-MAD-S 1.6.0 and D3 (109 atoms): 517 s on 16 vCPUs (Intel Xeon).", "r²SCAN+rVV10 first steps from several poses in the DFT code (109 atoms): 1,367 s on 8 vCPUs (AMD EPYC).", "r²SCAN+rVV10 relaxation (109 atoms): 384 s on 8 vCPUs (AMD EPYC).", "run in the DFT code that needed more memory: 448 s on 8 vCPUs (AMD EPYC).", "r²SCAN+rVV10 forces at displaced structures, for vibrations, in the DFT code (109 atoms): 1,430 s on 16 vCPUs (AMD EPYC).", "r²SCAN+rVV10 single point (109 atoms): 1,208 s on 16 vCPUs (Intel Xeon).", "rev-vdW-DF2 and RPBE single points (109 atoms): 271 s on 16 vCPUs (AMD EPYC).", "HSE06 single point (109 atoms): 58 s on one H200.", "ωB97M-V single point (109 atoms): 232 s on one H200."]}